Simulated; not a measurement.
{"formula": "La6BiO12", "space_group": "R-3", "property": "a calculation that gave no result", "of": {"calculation": "the phonons' Boltzmann equation", "settings": {"functional": "r2SCAN", "temperature": 300, "grain": 100}}, "method": {"name": "the phonons' Boltzmann equation, for the crystal as relaxed in r²SCAN", "program": "dft"}, "notes": ["The remaining notes are on the crystal's structure and ground state.", "Without a U, r²SCAN can turn an insulating oxide or halide with moments into a metal.", "r²SCAN can give a metal moments that are too large, or that the real one lacks, and can choose the wrong order."], "structure": {"cell": {"a": 10.459, "c": 9.963}, "sites": [["La", "18f", 0.0495, 0.2576, 0.652], ["Bi", "3a", 0, 0, 0], ["O", "18f", 0.0371, 0.226, 0.4027], ["O", "18f", 0.0425, 0.1933, 0.8915]], "relaxed_in": "r²SCAN", "starting_structure": "a calculated one from the Alexandria database"}, "ground_state": {"method": "r²SCAN", "program": "dft", "energy_above_hull_meV_per_atom": 36, "magnetic_order": "ferromagnetic"}, "notes_on_the_results": {"notes": ["The conductivity isn't settled, since in 2 of the first 2 pairs of displaced supercells the electrons settled with other magnetic moments than the crystal's at rest. The supercells have other k-points and another smearing than the ground state, which can change a metal's moments too.", "The remaining notes are on the crystal's structure and ground state.", "The ground state's Fermi level lies less than 0.1 eV below a gap of about 2.4 eV, with 1 hole between them for every 19 atoms."]}, "run_times": {"this_calculation": ["Drawing of randomly displaced supercells: 2 s on 4 vCPUs (AMD EPYC).", "r²SCAN single point, 4 runs (spin-polarised): from 68 s (57 atoms, 3×3×3 k-mesh) to 1.9 min (95 atoms, 12 k-points) on 16 vCPUs (AMD EPYC), summing to 5.7 min.", "Together these used 92 vCPU-minutes."]}}